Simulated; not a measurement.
{"formula": "CoAl", "space_group": "Pm-3m", "property": "relaxed structure and ground state", "method": {"name": "LAK", "program": "VASP 6.6.1", "in_general": "The crystal is relaxed with density functional theory in VASP, a plane-wave PAW code, using LAK, a meta-GGA functional, with spin. DFT starts from a learned potential's guess (PET-MAD or PET-OMat) where that lies near the starting structure, and from the starting structure too where the guess goes far. A few collinear magnetic orders are tried wherever a moment survives, and the relaxation keeps the starting symmetry unless such an order lowers it. All this is at 0 K, for perfectly ordered crystals, without zero-point energy, spin–orbit coupling, a Hubbard U or long-range dispersion forces. VASP gives the energies, forces and stresses, and our own optimiser moves the atoms and the cell, with the stress corrected for the finite cutoff."}, "values": {"volume_Å3_per_atom": 11.98, "density_g_per_cm3": 5.96, "formation_energy_eV_per_atom": -0.409, "band_gap_eV": 0.0, "magnetic_order": "antiferromagnetic", "net_spin_moment_μB_per_formula_unit": 0.0, "largest_atomic_spin_moment_μB": 1.08}, "structure": {"cell": {"a": 2.883}, "sites": [["Co", "1a", 0, 0, 0], ["Al", "1b", 0.5, 0.5, 0.5]], "relaxed_in": "LAK", "starting_structure": "a calculated one from the Open Quantum Materials Database", "before_relaxation": {"space_group": "Pm-3m", "cell": {"a": 2.82}, "sites": [["Co", "1a", 0, 0, 0], ["Al", "1b", 0.5, 0.5, 0.5]]}}, "notes_on_the_results": {"notes": ["Relaxed CoAl: space group Pm-3m, 2 atoms in the primitive cell, 11.98 Å³ per atom, 5.96 g/cm³", "Neighbours: Co has 8 Al at 2.50 Å and 6 Co at 2.88 Å. Al has 8 Co at 2.50 Å and 6 Al at 2.88 Å.", "Formation energy: −0.409 eV per atom, from ferromagnetic fcc Co (space group Fm-3m; LAK puts this form 66 meV per atom lower than hcp Co) and fcc Al (space group Fm-3m).", "Magnetism: antiferromagnetic, with no net moment. Spins are opposed in 2/3 of the Co–Co pairs at 2.88 Å and in 2/3 at 4.08 Å. The spins form alternating (110) layers, 2.0 Å apart. The moments within atomic spheres, whose radii are about 0.4 of each atom's shortest bond and so grow with it, are Co ±1.08 μB.", "This is the lowest state found from six collinear starts. On the structure relaxed from parallel spins, rougher runs with fewer k-points give the states these energies in meV per Co, by the share of Co–Co pairs that are opposed: this order (2/3 at 2.85 Å), −63; 1/3 at 2.85 Å (0.7 μB on Co), −33; parallel (0.2 μB on Co), 0; all at 2.85 Å (0.6 μB on Co), +2.9. With each relaxed and with the full k-points, this state lies 81 meV per Co below parallel spins. The list leaves out the state without moments, which lies at +4.7.", "This order strains the crystal by up to 2.2%, which is averaged out in the structure above.", "Band gap (LAK): none, so it is a metal. The density of states at the Fermi level, averaged over about 0.1 eV, is 0.18 per eV per atom."]}, "run_times": {"this_calculation": ["VASP, LAK single point, 9 runs (light settings): from 19 s (2 atoms, 13×13×13 k-mesh) to 2.0 min (4 atoms, 1,024 k-points, spin-polarised) on 4 vCPUs (AMD EPYC), summing to 8.5 min.", "The learned potential PET-OMat, finite-difference Hessian to precondition DFT's relaxation, 6 runs: from 8 s (2 atoms) to 10 s (4 atoms) on 4 vCPUs (AMD EPYC), summing to 55 s.", "VASP, LAK relaxation, 5 runs (spin-polarised): from 75 s (2 atoms, 2,048 k-points, 3 steps) to 4.7 min (4 atoms, 432 k-points, 5 steps) on 4 vCPUs (AMD EPYC), summing to 12 min.", "VASP, LAK relaxation (4 atoms, 2,304 k-points, spin-polarised, 5 steps): 4.9 min on 16 vCPUs (AMD EPYC).", "VASP, LAK single point with band energies (4 atoms, 2,304 k-points, bands at 228 k-points, spin-polarised): 3.5 min on 16 vCPUs (Intel Xeon).", "Together these used 3.7 vCPU-hours."]}}